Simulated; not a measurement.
{"formula": "Ca4AsNSe", "space_group": "I4mm", "property": "phonon spectrum", "method": {"name": "harmonic phonons by finite displacements in r²SCAN", "program": "The DFT code for the forces and phonopy 4.13 for the interpolation, with our own scripts for the force constants and sums", "known_error": "In our tests of r²SCAN on insulators without moments, the highest optical frequency at Γ, without any longitudinal shift, was typically 1.3% from the measured one (91 crystals) and the entropy at 298 K 1.2% (62), with nine in ten within about 6 and 4%, but one soft polar mode was 30% too low."}, "notes": ["The force constants are from frozen waves at 4 distinct wavevectors, on a superlattice that is at least 9 Å across.", "The LO–TO splitting is from Born charges and ε∞ found by perturbation theory with r²SCAN.", "The optical frequencies at Γ are without the shift of the longitudinal modes.", "On a superlattice under 10 Å across the displacements may be off by 5% or more, since it has few of the long waves on which they rest.", "The sums over the modes are given whether or not the crystal survives to each temperature, and leave out anharmonicity and thermal expansion.", "An instability between the calculated wavevectors could be missed, as could a weak one to a uniform strain.", "The Debye temperature is that of a Debye spectrum with the same mean frequency, and can lie far from the usual one, which rests on the sound waves.", "The dispersion's lines are in the reciprocal axes of the conventional cell, and run from Γ up to the wave that doubles the primitive cell. A point with * is interpolated, which is least sure for the lowest branches, and can make a real mode imaginary. At ζ = 0 the longitudinal modes have their shift for that direction. On a superlattice under 10 Å across, a low mode with * can be off by half or more, as one was in our test of HfVGe.", "Wavevectors q are in the reciprocal axes of the conventional cell.", "The remaining notes are on the crystal's structure and ground state.", "The gap in r²SCAN is typically 20 to 30% too narrow, by our tests."], "structure": {"cell": {"a": 4.637, "c": 15.121}, "sites": [["Ca", "2a", 0, 0, 0], ["Ca", "2a", 0, 0, 0.3279], ["Ca", "4b", 0, 0.5, 0.1597], ["As", "2a", 0, 0, 0.5237], ["N", "2a", 0, 0, 0.1725], ["Se", "2a", 0, 0, 0.8047]], "relaxed_in": "r²SCAN", "starting_structure": "a calculated one from the Alexandria database"}, "values": {"has_imaginary_modes": false, "highest_frequency_cm-1": 534, "optical_frequencies_at_gamma_cm-1": [84, 84, 98, 98, 125, 125, 142, 142, 150, 150, 175, 197, 256, 261, 261, 371, 439, 439], "highest_longitudinal_frequency_at_gamma_cm-1": 507, "frequencies_at_zone_boundary_cm-1": {"q = (1/2, 1/2, 0)": [33, 65, 65, 86, 92, 114, 119, 121, 132, 135, 142, 182, 191, 196, 214, 246, 256, 343, 384, 514, 515], "q = (0, 0, 1)": [52, 52, 81, 81, 99, 99, 112, 112, 115, 123, 144, 144, 150, 160, 226, 262, 262, 274, 436, 440, 440], "q = (1/2, 0, 1/2)": [71, 81, 87, 90, 98, 112, 115, 116, 137, 139, 156, 171, 181, 202, 236, 240, 240, 330, 340, 447, 534]}, "dispersion_cm-1": {"(ζ, 0, 0)": {"ζ = 0": [0, 0, 0, 84, 92, 98, 117, 125, 129, 142, 150, 151, 173, 175, 197, 256, 261, 273, 371, 439, 507], "ζ = 1/4*": [53, 58, 86, 87, 92, 99, 106, 122, 128, 146, 154, 164, 181, 192, 202, 252, 254, 303, 352, 443, 522], "ζ = 1/2*": [71, 80, 88, 91, 97, 110, 116, 119, 133, 144, 151, 171, 183, 207, 224, 240, 248, 331, 340, 447, 534], "ζ = 3/4*": [64, 73, 81, 84, 94, 99, 111, 122, 132, 135, 145, 155, 164, 201, 218, 251, 253, 298, 381, 443, 501], "ζ = 1": [52, 52, 81, 81, 99, 99, 112, 112, 115, 123, 144, 144, 150, 160, 226, 262, 262, 274, 436, 440, 440]}, "(ζ, ζ, 0)": {"ζ = 0": [0, 0, 0, 84, 92, 98, 117, 125, 129, 142, 150, 151, 173, 175, 197, 256, 261, 273, 371, 439, 507], "ζ = 1/8*": [41, 47, 65, 85, 94, 100, 112, 115, 133, 139, 150, 168, 173, 182, 201, 254, 261, 289, 360, 447, 511], "ζ = 1/4*": [66, 78, 80, 87, 100, 107, 110, 111, 128, 138, 151, 171, 186, 191, 221, 248, 258, 326, 344, 471, 517], "ζ = 3/8*": [53, 70, 73, 91, 97, 112, 116, 117, 128, 135, 148, 174, 192, 194, 229, 247, 250, 340, 366, 500, 517], "ζ = 1/2": [33, 65, 65, 86, 92, 114, 119, 121, 132, 135, 142, 182, 191, 196, 214, 246, 256, 343, 384, 514, 515]}, "(0, 0, ζ)": {"ζ = 0": [0, 0, 0, 84, 84, 98, 98, 125, 125, 142, 142, 150, 154, 193, 218, 261, 261, 270, 438, 439, 439], "ζ = 1/4*": [18, 18, 33, 84, 84, 98, 98, 123, 123, 142, 142, 150, 153, 188, 220, 262, 262, 271, 438, 439, 439], "ζ = 1/2*": [34, 34, 64, 83, 83, 97, 97, 119, 119, 143, 143, 149, 150, 176, 223, 262, 262, 272, 437, 440, 440], "ζ = 3/4*": [46, 46, 82, 82, 93, 98, 98, 115, 115, 139, 144, 144, 150, 164, 225, 262, 262, 273, 436, 440, 440], "ζ = 1": [52, 52, 81, 81, 99, 99, 112, 112, 115, 123, 144, 144, 150, 160, 226, 262, 262, 274, 436, 440, 440]}}, "density_of_states": {"bin_width_cm-1": 40, "percent_of_modes": [0, 10, 25, 18, 11, 8, 9, 2, 6, 2, 0, 4, 4, 2]}, "mean_frequency_cm-1": 194, "mean_frequency_by_element_cm-1": {"Ca": 178, "As": 125, "N": 419, "Se": 104}, "debye_temperature_of_the_mean_frequency_K": 372, "widest_gap_cm-1": 0, "zero_point_energy_meV_per_atom": 36.1, "vibrational_free_energy_meV_per_atom": {"50 K": 36, "100 K": 32, "200 K": 13, "298 K": -15, "600 K": -145, "1000 K": -377}, "vibrational_entropy_J_per_K_mol_atoms": {"50 K": 3.5, "100 K": 11.2, "200 K": 23.7, "298 K": 32.4, "600 K": 49.0, "1000 K": 61.5}, "isochoric_heat_capacity_J_per_K_mol_atoms": {"50 K": 7.4, "100 K": 14.8, "200 K": 20.7, "298 K": 22.7, "600 K": 24.3, "1000 K": 24.7}, "isochoric_specific_heat_at_298_K_J_per_g_K": 0.485, "mean_on_site_force_constant_N_per_m": {"Ca": 92, "As": 76, "N": 154, "Se": 57}, "rms_displacement_along_one_axis_at_298_K_Å": {"Ca": 0.114, "As": 0.094, "N": 0.084, "Se": 0.106}, "rms_displacement_along_one_axis_at_0_K_Å": {"Ca": 0.056, "As": 0.045, "N": 0.058, "Se": 0.047}, "rms_displacement_by_axis_at_298_K_Å": {"Ca": {"c": 0.107, "perpendicular to c": 0.118}, "As": {"c": 0.08, "perpendicular to c": 0.1}, "N": {"c": 0.1, "perpendicular to c": 0.074}, "Se": {"c": 0.085, "perpendicular to c": 0.115}}}, "ground_state": {"method": "r²SCAN", "program": "dft", "energy_above_hull_meV_per_atom": 34, "magnetic_order": "none"}, "notes_on_the_results": {"notes": ["The zone's boundary is listed only where a wave doubles the cell. The softest mode there has 89% of its kinetic energy on Ca. Ca moves furthest.", "The spectrum has no gap wider than 6 cm⁻¹."]}, "run_times": {"this_property": ["r²SCAN single point, 13 runs (7 atoms, 200 k-points): 11 to 24 s each on 4 vCPUs (AMD EPYC), summing to 4.8 min.", "r²SCAN single point, 27 runs (14 atoms, 100 k-points): 13 to 18 s each on 16 vCPUs (AMD EPYC), summing to 6.4 min.", "r²SCAN DFPT permittivity and Born charges with their ground state (7 atoms, 100 k-points, further k-points of its own for the field's response): 41 s on 4 vCPUs (AMD EPYC).", "phonopy, phonon spectrum and thermal properties from given force constants (7 atoms): 3 s on 4 vCPUs (AMD EPYC).", "phonopy, phonon density of states from given force constants (7 atoms): 2 s on 4 vCPUs (AMD EPYC).", "phonopy, phonon dispersion from given force constants (7 atoms): 2 s on 4 vCPUs (AMD EPYC).", "Together these used 2.1 vCPU-hours."]}}